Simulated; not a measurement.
{"formula": "PdS2", "space_group": "Pbca", "property": "relaxed structure and ground state", "method": {"name": "BLYP", "program": "dft", "in_general": "The crystal is relaxed with density functional theory in a plane-wave PAW code, using BLYP, a GGA functional, with spin. DFT starts from a learned potential's guess (PET-MAD or PET-OMat) where that lies near the starting structure, and from the starting structure too where the guess goes far. A few collinear magnetic orders are tried wherever a moment survives, and the relaxation keeps the starting symmetry unless such an order lowers it. All this is at 0 K, for perfectly ordered crystals, without zero-point energy, spin–orbit coupling, a Hubbard U or long-range dispersion forces."}, "caution": "Some of these results are doubtful; see the notes after them.", "values": {"volume_Å3_per_atom": 42.05, "density_g_per_cm3": 2.24, "formation_energy_eV_per_atom": -0.295, "band_gap_eV": 1.01, "least_direct_gap_eV": 1.53, "magnetic_order": "none"}, "structure": {"cell": {"a": 5.6, "b": 5.692, "c": 15.832}, "sites": [["Pd", "4a", 0, 0, 0], ["S", "8c", 0.1054, 0.1114, 0.46]], "relaxed_in": "BLYP", "starting_structure": "a measured one from the Crystallography Open Database", "before_relaxation": {"space_group": "Pbca", "cell": {"a": 5.46, "b": 5.541, "c": 7.531}, "sites": [["Pd", "4a", 0, 0, 0], ["S", "8c", 0.107, 0.112, 0.425]]}}, "measured": ["The calculation began from the structure of COD 2310589 (Grønvold and Røst, Acta Crystallographica 10, 329, 1957)."], "notes_on_the_results": {"notes": ["Relaxed PdS₂: space group Pbca, 12 atoms in the primitive cell, 42.05 Å³ per atom, 2.24 g/cm³", "Neighbours: Pd has 4 S at 2.38 Å [PdS₄ square, angles 87 to 93°]. S has 1 S at 2.15 Å and 2 Pd at 2.38 Å. The shortest Pd–Pd distance is 3.99 Å.", "The strongest bonds, judged by their lengths, form layers, and the shortest contact between those is S–S at 7.21 Å.", "DFT ends in this structure from a learned potential's guess, which lay near the starting structure.", "Formation energy: −0.295 eV per atom, from fcc Pd (space group Fm-3m, ferromagnetic in BLYP, unlike the real metal) and orthorhombic S₈ (space group Fddd).", "Magnetism: no moments survive from a start with parallel spins.", "Band gap (BLYP): 1.01 eV, indirect, from Γ to the zone-boundary point k = (0.5, 0.5, 0). The least direct gap is 1.53 eV, at a point near k = (0.36, 0.03, 0.08). Here k is in the reciprocal axes of the conventional cell."], "on_the_method": {"caveats": ["Its layers, chains or molecules are all but unbound in this functional, so its volume probably depends on where the relaxation stopped."]}}, "run_times": {"this_calculation": ["BLYP single point (12 atoms, 36 k-points, spin-polarised): 8 s on 4 vCPUs (AMD EPYC).", "BLYP relaxation, unconverged (12 atoms, 72 k-points, 30 steps): 3.1 min on 4 vCPUs (AMD EPYC).", "BLYP relaxation, 2 runs (12 atoms): 14 s (36 k-points, 2 steps) and 51 s (48 k-points, 9 steps) on 4 vCPUs (AMD EPYC).", "BLYP relaxation (12 atoms, 80 k-points, 2 steps): 7 s on 16 vCPUs (AMD EPYC).", "BLYP single point with band energies, 3 runs (12 atoms, 18 k-points): from 12 s (bands at 37 k-points) to 18 s (bands at 10 k-points) on 4 vCPUs, summing to 45 s.", "Together these used 22 vCPU-minutes."]}}